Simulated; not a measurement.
{"formula": "DyIr2B2", "space_group": "Fddd", "property": "optical response and colour of a metal", "method": {"name": "r²SCAN", "program": "our DFT code", "known_error": "In our tests on 21 metals, its reflectance near 633 nm missed the measured one by 4 percentage points in the median, but by 19 to 28 in copper, TiN and AuAl₂, and in an earlier test by 38 in VN."}, "notes": ["The spectrum is that of independent particles, without local fields or spin–orbit coupling. The free electrons' damping isn't calculated, but taken as 0.1 eV. The transitions between bands are smeared by 0.1 eV, and their lifetimes, which would smooth peaks and dips, are left out.", "A reflectance is a flat surface's at normal incidence, and the colour is that of its mirror reflection in daylight. They and ε are means over polarisations. The film is free-standing and has that mean ε, and the sunlight is AM1.5G. The sphere is far smaller than the wavelength, and a value for a range is a mean over photon energy. The dip is the lowest clear local minimum from 390 to 750 nm, and its place is only rough.", "The 4f electrons of Dy are held in the core, so every transition from or to them is missing.", "The lowest plasmon is taken as the first energy at which ε₁ rises through zero with an ε₂ under 2, or under 5 if that zero is sharp. The strongest peak of energy loss can lie far higher. Over 8 eV ε₁ often grazes zero, so the plasmon can be many eV wide, and another zero could have counted. Its energy hasn't been tested against measurement.", "The remaining notes are on the crystal's structure and ground state.", "Dy is calculated as trivalent, with its 4f electrons held in the core, so their moment and levels are left out. Its PAW file is pslibrary's, regenerated with an added f projector that was set by agreement with VASP.", "The ground state's values with spin–orbit coupling are our DFT code's without it, plus the changes that VASP finds in r²SCAN, since our DFT code can't add it with our PAW files that hold 4f electrons in the core."], "structure": {"origin_choice": 2, "cell": {"a": 5.759, "b": 9.271, "c": 10.866}, "sites": [["Dy", "8a", 0.125, 0.125, 0.125], ["Ir", "16g", 0.125, 0.125, 0.4978], ["B", "16f", 0.125, 0.4445, 0.125]], "relaxed_in": "r²SCAN", "starting_structure": "a calculated one from the Materials Project"}, "values": {"unscreened_plasma_energy_of_free_electrons_eV": 4.26, "least_unscreened_plasma_energy_over_polarisations_eV": 3.56, "polarisation_of_plasmon_and_onset": "along a", "lowest_plasmon_eV": 17.53, "interband_onset_eV": null, "reflectance_percent": {"450 nm": 42, "550 nm": 37, "633 nm": 34, "650 nm": 34}, "permittivity_at_633_nm": {"ε1": 6.7, "ε2": 9.9}, "dip_in_reflectance": {"wavelength_nm": 690, "reflectance_percent": 33}, "interband_ε2": {"0.5 eV": 41, "0.75 eV": 23, "1 eV": 16, "1.25 eV": 12, "1.5 eV": 9.0, "2 eV": 9.8, "3 eV": 13, "5 eV": 8.3}, "colour_CIELAB": {"L*": 67, "a*": 0, "b*": -6, "C*": 6}, "sunlight_absorbed_by_an_opaque_piece_percent": 52, "daylight_through_a_10_nm_film_percent": 38, "width_of_hyperbolic_range_eV": 0.0, "absorption_of_a_small_sphere_in_water_um2_per_um3": {"400 to 700 nm": 12, "700 to 1350 nm": 11}, "mean_interband_ε2_from_800_to_2500_nm": 18}, "ground_state": {"method": "r²SCAN", "program": "our DFT code", "energy_above_hull_meV_per_atom": 0, "magnetic_order_without_4f_moments": "none"}, "notes_on_the_results": {"notes": ["The free electrons' plasma energy is 4.26 eV (5.2 along a, 3.6 along b and 3.8 along c). The plasmon is given for light polarised along a, where the crystal conducts best. That polarisation's ε₁ first rises through zero at 1.74 eV, but with an ε₂ of 5.6 that is too damped to count as a plasmon. The lowest zero that is sharp, or has little loss, is the plasmon at 17.53 eV.", "Up to 8 eV, the mean ε₂ of the transitions between bands has local peaks of 13 at 2.7 eV and 9.2 at 7.0 eV. For light polarised along a, the ε₂ of the transitions between bands is already over 1 at 0.3 eV, the lowest energy that is looked at, so no onset is given. A clear window, in which it stays under 1 just above the plasmon, is looked for only where the plasmon lies under 5 eV.", "At 633 nm, by axis, ε is 3.8 + 5.8i along a, 8.2 + 6.3i along b and 8.1 + 17i along c. Depending on the polarisation, it reflects 26% along a, 30% along b and 46% along c, a contrast of 20 points.", "Between 0.5 and 5 eV, a small sphere of it in water absorbs with its most prominent peak at 1.56 eV, where its cross-section for each volume is 16 μm² per μm³ and ε is −3.2 + 6.5i for the polarisation that absorbs most. By 5 eV that cross-section has risen further, to 44. The sphere's plasmon needs ε₁ near −3.5 and a small ε₂.", "From 3.02 eV to 3.99 eV, ε₁ is negative for one polarisation and positive for another, and that is the widest of several such stretches. But to count as hyperbolic it has to be larger in size than ε₂ in both, and no such range is 0.05 eV wide. Within that stretch it comes nearest at 3.32 eV, where ε is 5.3 + 11i along a, 10 + 13i along b and −2.0 + 13i along c."]}, "run_times": {"this_property": ["Our DFT code, r²SCAN single point with independent-particle optics (10 atoms, 384 k-points, 75 empty bands): 41 min on 4 vCPUs (AMD EPYC)."]}}